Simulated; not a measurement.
{"film": "RuAl", "face": "RuAl(110)", "precursor": "RuF5", "co_reactants": ["Al(C2H5)3"], "about": "A calculated cycle of thermal atomic layer deposition (ALD), in growth on one face of the film itself, so it says nothing of nucleation on another material. Its values are calculated, and use a measurement only where they say so. The precursor and the process may never have been tried, and volatility wasn't calculated. * marks an adsorbed species, (g) a gas and (s) a solid. Formulas show which atoms are joined, and no multiple bonds.", "caveat": "In rev-vdW-DF2's tests of this slab with Cl, CO and an adatom, a finer k-mesh than the energies' moved an energy of adsorption by up to 0.007 eV (0.4%), a wider cell (where the site was the same) by 0.01 eV (0.6%), and more held layers by 0.05 eV (2.7%), where the percentages are of those energies' mean size. The clean slab has no moment in rev-vdW-DF2, but r²SCAN+rVV10 has a magnetic state that is 1 meV an atom lower, which isn't used.", "series": ["Thermal ALD on RuAl(110) with Al(C2H5)3, in which the metal's precursor changes", "Thermal ALD on RuAl(110) from RuF5, in which the co-reactant changes", "Thermal ALD from RuF5 and Al(C2H5)3, in which the film or its face changes"], "conditions": "RuF5 at 10 Pa for 2 s, then Al(C2H5)3 at 100 Pa for 10 s, each followed by 5 s in vacuum. Single RuF5 units are in equilibrium with larger molecules, which are taken to land as such units with no barrier. Single Al(C2H5)3 units are in equilibrium with larger molecules, which are taken to land as such units with no barrier.", "method": {"slab": "The slab was cut from the crystal at rev-vdW-DF2's lattice (a = 2.993 Å), and is 6.3 Å thick, with its lowest 50% of atoms held and Al and Ru outermost. In rev-vdW-DF2 its surface energy is 42% above that of the lowest face that was tried, (100), at chemical potentials midway between those of the film's equilibria with its two neighbouring solids.", "dft": "Plane-wave PAW DFT in our DFT code. Each adsorbed fragment and each step was calculated alone on a slab about 11 to 14 Å wide. Learned potentials proposed poses and paths, and rev-vdW-DF2 gave the structures and the adsorbates' harmonic vibrations. r²SCAN+rVV10, optB88-vdW and RPBE are single points on those. optB88-vdW is close kin to rev-vdW-DF2, so their agreement shows little. RPBE has no dispersion, and can leave a molecule unbound on those structures, which acts as a false barrier to its landing, so its kinetics means little for bulky precursors. r²SCAN+rVV10 would make this slab a magnet, so for states with a moment it ran without spin, and rev-vdW-DF2's change with spin was added. ", "network": "The steps were listed by rule: the loss of each ligand, the scissions of small fragments, chosen transfers of H and of ligands, and the ways to volatile products. A step outside that list may be faster. A metal complex or silane that any of our cycles doses is taken only in the pose in which it lands, even where a step makes it on the face. Some have a form that is lower by 0.2 to about 2 eV, so such a step can be far too slow. No step here joins C* to C2*, which can matter. The co-reactant by itself runs on all this cycle's steps, which depend on the precursor's ligands, so its own deposit, and whether growth counts as self-limited, can differ greatly between cycles on one face.", "rates": "Harmonic transition-state theory, on the adsorbates' own modes less a saddle's lowest, with those under 50 cm⁻¹ raised to that, and ideal gases with their full entropy. There's no tunnelling, and equivalent paths count once. Diffusion and a molecule's landing in its adsorbed state are assumed to have no barrier. An atom joins or leaves a solid, with no barrier, as a bare adatom. On a flat face a lone one usually lies well above the solid, so the last ligand may leave more easily at a real step or island. A metal atom can also do so with one of the face's O, as at a kink, and in a further run with one halogen. Either can give etching, which may or may not be real. Where DFT's layers of a compound film's own elements, or of Al or Zn, gather into islands, atoms also pass straight between those and the solids, which can speed etching as well as growth, though a step's values are a lone adatom's. Other atoms first have to leave theirs.", "simulation": "Our own mean-field rate equations, with 15 sites a nm² and nothing fitted to measurements, ran from the clean face for up to 100 cycles. Residues can go on building up for thousands, so even a growth that isn't marked as still changing may later fall, or stop. By-products never return, one with a metal, Si or B but no C or H leaves no faster than its vapour pressure in that functional allows (where it isn't also a reactant, and the calculated solids and 100 Pa of O2 can make it up; RPBE's is often many powers of ten above the others', and can give false etching), and the face keeps its structure. In a cycle, residues stay on top and block the face, and a solid that their chemical potentials favour is only noted. The precursor was also run by itself, on the steps that all its cycles on this face share, and once more with its metal's carbides, nitrides, oxides and phosphides free to grow and one atomic layer of the film within reach. Any carbon of its own can also become graphite, with no barrier, in a third such run, and in no other. In those three its own O, and its N except on a nitride, are crowded as its other fragments are. No other solid has a surface of its own, so the model can miss the growth of an oxide that ends a real window. The cycles ended sooner only where they repeated exactly, or were very slow to integrate. Any others are marked as still changing if their deposit varied by over 5% plus 0.005 atoms a nm² in the last 30, unless they swing. A swing's mean can depend on the time steps. The metal and each calculated compound of the film's two elements can grow, with no barrier to nucleation or to mixing, though a bare metal atom reaches a compound only through its pure solid, and one atomic layer of the earlier film can react in each cycle, or in the whole of a reactant's run by itself. Many windows rest on that depth. Bare foreign adatoms that are under 1e-20 a site name no solid, unless the face also holds islands of them, or bare carbon chains. A gas whose solids weren't calculated is assumed to have another halide's vapour pressure: RuF3 takes RhF3's and RuF4 takes RhF4's. In rev-vdW-DF2 at 300 °C, 37 pairs of one metal's like chlorides, bromides and iodides, of which at least one was under 100 Pa, differed by a mean 0.8 powers of ten (6% of the free energy of vaporisation), and Mo's and Rh's fluorides by up to 4.", "crowding": "A fragment's binding weakens as in DFT's layers of it, or of one with the same two or more atoms other than H, and steeply beyond the densest, which a small cell can make too sharp for a large ligand. Any other, and NH3, is raised by the layer's spreading pressure times its van der Waals footprint, and if it's volatile by at most its binding. Any attraction in DFT's layers is left out, unless single atoms gather into islands. A gas with a calculated vapour pressure counts as volatile above 1e-4 Pa, a sharp switch that can itself start or stop the growth. Only this cycle's own layers lend their curves, so another cycle on this face may crowd the same fragment differently. A molecule that may lie on top of the layer takes almost no room, so one that evaporates slowly can pile up past a layer. A metal complex's saddle is raised as its reactants are, and any other by the mean of its two sides. There are no hydrogen bonds between unlike species, so NH3 and H2O are hindered too much. In 5678 of our rev-vdW-DF2 calculations of a fragment or a saddle in a layer of another, made after this rule was chosen, the mean rise was 0.52 eV, and 0.80 eV by this rule, whose mean error was 0.50 eV (77% of the rises' mean size). 40% of those layers were of O, CO, Cl or F, and 75% on pure metals. A full layer can jam, since a step's products need their whole size in it, which can give a false lack of growth. Growth can be very sensitive to those sizes: making one residue 7% smaller cut one cycle's a hundredfold, and giving fragments that differ only in H their own sizes, in place of one, moved some onsets by over 200 K, in several functionals alike. The model also assumes that H crowds only H, that bare metal atoms crowd only each other, that a co-reactant's own O, N, halogen, Si, B, Al or Zn species crowd only each other (but for O beside a halide or oxide precursor), and that all the rest crowd each other. In DFT's layers those groups do crowd each other. The assumption stands in for a real layer's defects and for reactions on top of it, so the groups' amounts can add up to more than a real face holds. One further run has a single group."}, "checks_against_measurements": ["This model missed our pass mark against published processes (70% of each outcome right, and temperatures within 50 K, better than guessing their median and 75% in order). So did an earlier version, whose cases guided its changes. It ran at its own doses, on flat faces, and is fitted to no case, but wasn't built blind to any. Growth counted, self-limited or not, at any temperature that the paper tried, unless one foreign solid stayed favoured. The figures are rev-vdW-DF2's. Its new cases are too few for a pass. Of 6 processes that grew the metal, it grew it in 3, but all of those are just old cases with one more dose. In 6 that grew an oxide or a nitride, it grew no metal, but nothing else either. For 7 precursors, its temperatures of decomposition were a mean 219 K from the published ones (42% of the absolute temperature; +162 K with its sign), or 120 K (23%; +40 K) if their carbon can become graphite, against 85 K for guessing their median. Many of the published ones are only upper bounds, and one is disputed. On the old cases, which are no test of the changes, it grew the metal in 19 of the 24 that did (RPBE in 4, and rev-vdW-DF2 in 2 if every adsorbate crowds every other), and wrongly in 3 of the 11 that didn't. It was off by 78 K (16%; +58 K) in 18 lowest reported temperatures of growth, against 47 K for guessing, and by 267 K (50%; +255 K) in 8 of decomposition, or 126 K (24%; +37 K) with graphite, against 86 K. Temperatures outside 50 to 650 °C count as those ends, and without graphite 9 of the 15 precursors didn't decompose below 650 °C. Most of the processes that grew the metal burn the ligands of Ru, Rh or Ir, and none confirms the model's growth from a chloride, or of a silicide or an aluminide.", "The model also missed our pass mark on published processes for Co, Cu, Ni, Pt, W and four nitrides, with no silicide or aluminide among them. They were listed beforehand, but the model was then changed after runs on closely related cycles, and a few weren't calculated. In rev-vdW-DF2 it grew the metal in 13 of 15 that did (7 if every adsorbate crowds every other, and 4 in RPBE), though two of those were only a Cu precursor's own decomposition. The count stayed at 13 until more of nitrogen's steps were added, which made it 14, but that came after these results had been seen, so the gain is no test. It grew the metal in just 2 of 12 more that had been set aside as poorer tests. It grew a conducting nitride in 2 of 10 that did, and only from 450 °C. Of 28 that gave an oxide, another nitride or nothing, it wrongly grew the conductor in 11 (4 with that crowding), and nothing in 14. With O₂ or O₃ as the only co-reactant, all 12 processes of Co, Cu, Ni and W really gave oxides, but it gave the metal in 7. It was off by a mean 122 K (23% of the absolute temperature; +89 K with its sign) in 11 lowest reported temperatures of growth, most of all on the nitrides, against 79 K for guessing their median. In 11 temperatures of decomposition, many only bounds and none on Cu or Ni, it was off by 264 K (51%; +264 K), or 135 K (26%; +84 K) with graphite, against 66 K. Those figures count as 650 °C the 2 that didn't grow below that, and the 7 that didn't decompose (1 with graphite).", "Against the tabulated enthalpies of 26 whole reactions of 12 precursors (halides, carbonyls and RuO₄), for each molecule of precursor, the mean absolute error was 1.57 eV (47% of the mean size) in rev-vdW-DF2, 1.59 (47%) in r²SCAN+rVV10, 1.94 (57%) in optB88-vdW and 1.76 (52%) in RPBE. Every one was too far uphill in every method, so the methods' spread doesn't show this error. VASP repeated three of them in all but RPBE, and was a further 0.05 to 0.36 eV uphill (2% to 13% of the error). In rev-vdW-DF2, 93 differences between them of over 0.3 eV (5.1 on average) were 15% off, and 95% had the right sign. So rev-vdW-DF2 missed our pass mark (0.5 eV and 15%). For 3 that burn two precursors' ligands, the mean absolute error was 5.53 eV (8.9% of the mean size) in rev-vdW-DF2, 4.46 (7.1%) in r²SCAN+rVV10, 5.67 (9.1%) in optB88-vdW and 4.88 (7.8%) in RPBE. So rev-vdW-DF2 missed our pass mark (the same).", "Against 15 barriers of small molecules on Ru, Rh, Ir and NiAl, derived from measurements (three are those of functionals that match molecular beams, one of them RPBE), the mean absolute error was 0.41 eV (46% of the mean size) in rev-vdW-DF2, 0.50 (55%) in r²SCAN+rVV10, 0.35 (39%) in optB88-vdW and 0.16 (18%) in RPBE. On average rev-vdW-DF2 put the 7 from the gas 0.56 eV (77%) too low, the 5 splittings on the surface 0.29 eV (31%) too low and the 3 recombinations 0.28 eV (22%) too high. In rev-vdW-DF2, 29 differences between them of over 0.2 eV (0.87 on average) were 58% off, and 86% had the right sign. So rev-vdW-DF2 missed our pass mark (0.2 eV and 25%, with differences under 50% off and 85% right in sign). RPBE met it. Trends between faces are barely tested. No measured case had a halogen, a precursor or a large ligand, or was on Mo or a silicide.", "Against 9 binding energies of H, O and small molecules on Ru, Rh and Ir, derived from measurements, the mean absolute error was 0.33 eV (29% of the mean size) in rev-vdW-DF2, 0.49 (43%) in r²SCAN+rVV10, 0.33 (29%) in optB88-vdW and 0.29 (25%) in RPBE. In rev-vdW-DF2, all of them were too strong. RPBE's error is mostly that of NH₃ and two alkanes, which it binds too weakly or not at all. In rev-vdW-DF2, 7 differences between them of over 0.2 eV (0.61 on average) were 25% off, and 100% had the right sign. So rev-vdW-DF2 missed our pass mark (0.2 eV and 25%, with differences under 50% off and 85% right in sign). Trends between faces are barely tested. No measured case had a halogen, a precursor or a large ligand, or was on Mo or a compound."], "this_network": {"fragments": 40, "steps": {"with a saddle": 54, "with no saddle on their lowest proposed path": 1, "with an estimated top": 5, "dropped, since a fragment of theirs falls apart by itself": 2}, "layers": 11}, "how_steps_are_given": "All are for the bare face, and count from reactants that lie apart, so crowding changes them. A rate is the constant times each reactant's coverage, and a landing's is for one site at its dose's pressure. The lists of fastest steps rank only scissions, chosen transfers and desorption, and not additions or most other reverse steps, which may be faster.", "cycle": {"simulation": "rev-vdW-DF2's at 325 °C", "outcome": "growth, off the film's composition, with solid C favoured; the co-reactant by itself, from the clean face, goes on depositing its own metal", "its last cycle's balance for each Ru atom, to two figures, without traces but with side reactions, which an endless supply of gas can make huge": "5.2 Al(C2H5)3(g) + 1.2 [RuF5]2(g) + 3.5 RuF5(g) → Ru(s) + 5 Al(C2H5)2F(g) + 0.087 Al(C2H5)F2(g) + 4.9 RuF4(g) + 4.8 C2H4(g) + 0.49 C2H2(g) + 0.83 H2(g) + 4.6 HF(g)", "doubt": "For its gases to leave at 325 °C, the model's crowding has to weaken their binding: RuF4's by at least 2.8 eV. On a real face they may stay, or react in another way.", "route": "One closed route along that cycle's net flows, for one unit of Ru. Others run beside it, so its net reaction needn't be the balance.", "net": {"reaction": "5/2 Al(C2H5)3(g) + 1/2 [RuF5]2(g) → Ru(s) + 5/2 Al(C2H5)2F(g) + 5/2 C2H4(g) + 5/2 HF(g)", "electronic energy, and free energy at 200, 300 and 400 °C with each gas at 1 bar, in eV": {"rev-vdW-DF2": [-4.82, -8.16, -8.82, -9.46], "r²SCAN+rVV10": [-4.07, -7.41, -8.07, -8.71], "optB88-vdW": [-4.61, -7.95, -8.6, -9.24], "RPBE": [-5.04, -8.38, -9.04, -9.68]}, "by_other_methods": {"about": "Enthalpy at 298 K, partly from measurement. The gases and the solid's free atoms are in each method, in Gaussians, with rev-vdW-DF2's vibrations. It has no spin–orbit coupling, whose lowering of a heavy atom would put deposition further downhill. No rate or simulation uses it. Against the tabulated enthalpies of 12 reductions of gaseous halides and oxides by H₂, the mean absolute error was 0.46 eV (20% of the mean size) in ωB97M-V, 0.55 (23%) in ωB97M(2) and 0.35 (15%) in CCSD(T). So ωB97M-V missed our pass mark (0.5 eV and 15%). On the 26 reactions by which the slabs' methods were checked, the mean absolute error was 0.72 eV (21% of the mean size) in ωB97M-V, 0.85 (25%) in ωB97M(2) and 0.32 (9.4%) in CCSD(T). On the 3 that burn ligands, the mean absolute error was 1.68 eV (2.7% of the mean size) in ωB97M-V, 1.68 (2.7%) in ωB97M(2) and 0.32 (2.1%) in CCSD(T) (on the 1 that gave a value). No scored case had Rh or Ir.", "enthalpy_at_25_°C_eV": {"ωB97M-V": -6.36, "ωB97M(2)": -6.02}}}, "doses": [{"dose": "RuF5", "sum": "1/2 [RuF5]2(g) → Ru(s) + 5 F*", "steps": [{"step": "[RuF5]2(g) → 2 RuF5*", "times": "1/2", "rev-vdW-DF2": [-9.0, 0.0, 3.6, 3.3, 1.7], "r²SCAN+rVV10": [-8.93, 0.0, 3.6, 3.6, 3.3], "optB88-vdW": [-9.42, 0.0, 3.6, 3.4, 2.2], "RPBE": [-6.4, 0.0, 0.9, -1.3, -2.8]}, {"step": "RuF5* → RuF4* + F*, with no saddle by assumption", "note": "Many starts of RuF5* fell apart as they relaxed on the learned potential PET-MAD, so the simulation lets it split and rejoin with no saddle, beside any path that has one. DFT didn't test that.", "reaction_energy_eV": {"rev-vdW-DF2": -1.02, "r²SCAN+rVV10": -0.94, "optB88-vdW": -1.07, "RPBE": -0.89}}, {"step": "RuF4* → RuF3* + F*", "rev-vdW-DF2": [-0.66, 0.47, 7.8, 8.7, 9.3], "r²SCAN+rVV10": [-0.59, 0.41, 8.4, 9.2, 9.7], "optB88-vdW": [-0.52, 0.52, 7.2, 8.2, 8.9], "RPBE": [-0.73, 0.46, 7.8, 8.7, 9.3], "bonds_at_the_saddle": "Ru–F 2.43 Å", "log10_prefactor": 12.8}, {"step": "RuF3* → RuF2* + F*", "note": "In DFT further bonds parted beyond its top.", "rev-vdW-DF2": [-0.23, 0.59, 7.8, 8.9, 9.6], "r²SCAN+rVV10": [-0.15, 0.65, 7.2, 8.4, 9.2], "optB88-vdW": [-0.28, 0.58, 7.9, 9.0, 9.7], "RPBE": [-0.05, 0.5, 8.8, 9.7, 10.4], "bonds_at_the_saddle": "Ru–F 2.80 Å", "log10_prefactor": 14.1}, {"step": "RuF2* → RuF* + F*", "rev-vdW-DF2": [-0.14, 0.64, 7.0, 8.2, 9.0], "r²SCAN+rVV10": [-0.02, 0.67, 6.7, 7.9, 8.8], "optB88-vdW": [-0.09, 0.62, 7.1, 8.3, 9.1], "RPBE": [-0.23, 0.59, 7.5, 8.6, 9.4], "bonds_at_the_saddle": "Ru–F 2.77 Å", "log10_prefactor": 13.8}, {"step": "RuF* → Ru* + F*", "rev-vdW-DF2": [0.22, 0.42, 8.0, 8.8, 9.3], "r²SCAN+rVV10": [0.26, 0.42, 8.0, 8.8, 9.3], "optB88-vdW": [0.17, 8.8, 9.4, 9.9], "RPBE": [0.47, 0.55, 6.6, 7.6, 8.3], "bonds_at_the_saddle": "Ru–F 2.63 Å", "log10_prefactor": 12.4}, {"step": "Ru* → Ru(s)", "reaction_energy_eV": {"rev-vdW-DF2": -1.53, "r²SCAN+rVV10": -1.58, "optB88-vdW": -1.46, "RPBE": -1.42}}]}, {"dose": "Al(C2H5)3", "sum": "5/2 Al(C2H5)3(g) + 5 F* → 5/2 Al(C2H5)2F(g) + 5/2 C2H4(g) + 5/2 HF(g)", "steps": [{"step": "Al(C2H5)3(g) → Al(C2H5)3*", "times": "5/2", "rev-vdW-DF2": [-2.38, 0.0, 4.9, 4.8, 4.8], "r²SCAN+rVV10": [-2.76, 0.0, 4.9, 4.8, 4.8], "optB88-vdW": [-2.31, 0.0, 4.9, 4.8, 4.8], "RPBE": [-0.56, 0.0, 4.1, 2.5]}, {"step": "Al(C2H5)3* + F* → Al(C2H5)3F*", "times": "5/2", "rev-vdW-DF2": [-0.26, 0.02, 11.5, 11.6, 11.7], "r²SCAN+rVV10": [-0.36, 0.0, 12.1, 12.2, 12.1], "optB88-vdW": [-0.18, 0.07, 11.0, 11.2, 11.3], "RPBE": [-0.15, 0.05, 11.1, 11.3, 11.4], "bonds_at_the_saddle": "Al–F 2.64 Å", "log10_prefactor": 11.8}, {"step": "Al(C2H5)3F* → Al(C2H5)2F* + C2H5*", "times": "5/2", "rev-vdW-DF2": [-0.63, 0.04, 12.5, 12.6, 12.6], "r²SCAN+rVV10": [-0.66, 0.03, 12.5, 12.6, 12.6], "optB88-vdW": [-0.56, 0.04, 12.5, 12.5, 12.6], "RPBE": [-0.77, 0.02, 12.7, 12.7, 12.7], "bonds_at_the_saddle": "Al–C 2.76 Å", "log10_prefactor": 12.9}, {"step": "Al(C2H5)2F* → Al(C2H5)2F(g)", "times": "5/2", "rev-vdW-DF2": [2.05, 2.05, -2.4, 1.3, 3.9], "r²SCAN+rVV10": [2.36, 2.36, -5.7, -1.4, 1.5], "optB88-vdW": [2.01, 2.01, -2.0, 1.7, 4.2], "RPBE": [0.64, 0.64, 12.6, 13.1, 13.1], "log10_prefactor": 19.3}, {"step": "C2H5* → C2H4* + H*", "times": "5/2", "rev-vdW-DF2": [-0.46, 0.1, 12.8, 12.9, 12.9], "r²SCAN+rVV10": [-0.48, 0.11, 12.7, 12.8, 12.9], "optB88-vdW": [-0.45, 0.13, 12.5, 12.6, 12.7], "RPBE": [-0.42, 0.11, 12.6, 12.7, 12.8], "bonds_at_the_saddle": "C–H 1.51 Å", "log10_prefactor": 13.8}, {"step": "C2H4* → C2H4(g)", "times": "5/2", "rev-vdW-DF2": [1.37, 1.37, 2.3, 4.8, 6.5], "r²SCAN+rVV10": [1.56, 1.56, 0.3, 5.1], "optB88-vdW": [1.26, 1.26, 3.5, 5.8, 7.3], "RPBE": [0.63, 0.63, 10.2, 11.3, 12.0], "log10_prefactor": 16.8}, {"step": "F* + H* → HF*", "times": "5/2", "rev-vdW-DF2": [1.26, 1.45, -2.1, 0.6, 2.4], "r²SCAN+rVV10": [1.37, 1.59, -3.6, -0.7, 1.4], "optB88-vdW": [1.3, 1.5, -2.7, 0.1, 2.0], "RPBE": [0.98, 1.3, -0.5, 1.9, 3.6], "bonds_at_the_saddle": "F–H 1.11 Å", "log10_prefactor": 13.3}, {"step": "HF* → HF(g)", "times": "5/2", "rev-vdW-DF2": [0.26, 0.26, 11.3, 11.7, 11.9], "r²SCAN+rVV10": [10.5, 11.0, 11.4], "optB88-vdW": [0.28, 0.28, 11.2, 11.6, 11.9], "RPBE": [0.05, 0.05, 13.0, 13.1, 13.1], "log10_prefactor": 14.0}]}]}, "competing_reactions": {"fastest_steps_of_each_reactant_and_ligand": {"RuF5*": [{"step": "RuF5* + Al* → RuF4* + AlF*", "rev-vdW-DF2": [-2.07, 0.0, 13.0, 13.1, 13.1], "r²SCAN+rVV10": [-2.1, 0.05, 12.6, 12.6, 12.7], "optB88-vdW": [-2.1, 0.0, 13.0, 13.1, 13.1], "RPBE": [-2.24, 0.0, 13.0, 13.1, 13.1], "bonds_at_the_saddle": "Ru–F 2.32 Å, F–Al 2.28 Å", "log10_prefactor": 13.1}, {"step": "Al(C2H5)2* + RuF5* → Al(C2H5)2F* + RuF4*", "note": "Its lowest proposed path had no saddle. Any further barrier is the height of a pose on that path over the lowest one. In DFT further bonds parted beyond its top.", "rev-vdW-DF2": [-1.6, 0.0, 13.0, 13.1, 13.1], "r²SCAN+rVV10": [-1.57, 0.0, 13.0, 13.1, 13.1], "optB88-vdW": [-1.65, 0.0, 13.0, 13.1, 13.1], "RPBE": [-1.37, 0.0, 13.0, 13.1, 13.1], "log10_prefactor": 13.1}, {"step": "RuF5* → RuF4* + F*", "note": "In DFT further bonds parted beyond its top.", "rev-vdW-DF2": [-1.02, 0.1, 12.6, 12.7, 12.9], "r²SCAN+rVV10": [-0.94, 0.13, 12.2, 12.4, 12.6], "optB88-vdW": [-1.07, 0.08, 12.7, 12.9, 13.0], "RPBE": [-0.89, 0.04, 13.0, 13.1, 13.1], "bonds_at_the_saddle": "Ru–F 2.27 Å", "log10_prefactor": 13.6}, {"step": "RuF5* → RuF5(g)", "rev-vdW-DF2": [5.42, 5.42, -39.0, -29.1, -22.2], "r²SCAN+rVV10": [5.55, 5.55, -40.4, -30.3, -23.2], "optB88-vdW": [5.67, 5.67, -41.7, -31.3, -24.0], "RPBE": [3.82, 3.82, -22.0, -15.0, -10.2], "log10_prefactor": 18.6}], "Al(C2H5)3*": [{"step": "Al(C2H5)3* → Al(C2H5)2* + C2H5*", "rev-vdW-DF2": [-0.31, 9.7, 10.3, 10.8], "r²SCAN+rVV10": [-0.38, 9.7, 10.4, 10.8], "optB88-vdW": [-0.17, 0.41, 9.0, 9.8, 10.3], "RPBE": [-0.45, 0.31, 10.0, 10.6, 11.0], "bonds_at_the_saddle": "Al–C 3.20 Å", "log10_prefactor": 13.3}, {"step": "Al(C2H5)3* + RuF5* → Al(C2H5)3F* + RuF4*", "note": "In DFT further bonds parted beyond its top.", "rev-vdW-DF2": [-1.28, 0.44, 7.1, 7.9, 8.5], "r²SCAN+rVV10": [-1.3, 0.36, 7.9, 8.6, 9.1], "optB88-vdW": [-1.26, 0.5, 6.4, 7.4, 8.0], "RPBE": [-1.04, 0.62, 5.2, 6.4, 7.2], "bonds_at_the_saddle": "Ru–F 2.19 Å, Al–F 2.81 Å", "log10_prefactor": 11.8}, {"step": "Al(C2H5)3* → Al(C2H5)3(g)", "rev-vdW-DF2": [2.38, 2.38, -5.6, -1.2, 1.9], "r²SCAN+rVV10": [2.76, 2.76, -9.7, -4.6, -1.0], "optB88-vdW": [2.31, 2.31, -4.9, -0.6, 2.4], "RPBE": [0.56, 0.56, 13.0, 13.1, 13.1], "log10_prefactor": 19.7}], "C2H5*": [{"step": "C2H5* → C2H4* + H*", "values": "as above"}, {"step": "C2H5* → CH3CH* + H*", "rev-vdW-DF2": [-0.31, 0.21, 11.8, 12.0, 12.2], "r²SCAN+rVV10": [-0.4, 0.21, 11.8, 12.0, 12.2], "optB88-vdW": [-0.27, 0.25, 11.4, 11.7, 11.9], "RPBE": [-0.25, 0.25, 11.3, 11.6, 11.8], "bonds_at_the_saddle": "C–H 1.57 Å", "log10_prefactor": 13.8}, {"step": "C2H5* → CH2* + CH3*", "rev-vdW-DF2": [0.11, 1.11, 2.1, 4.2, 5.6], "r²SCAN+rVV10": [0.05, 1.22, 1.0, 3.2, 4.8], "optB88-vdW": [0.12, 1.07, 2.5, 4.5, 5.9], "RPBE": [0.18, 1.11, 2.2, 4.2, 5.6], "bonds_at_the_saddle": "C–C 2.05 Å", "log10_prefactor": 13.9}]}, "the_precursor_alone": {"gases_given_off_less_taken_up_per_nm2": {"RuF5(g)": -8.7, "RuF4(g)": 3.7, "AlF(g)": 2.6, "AlF3(g)": 0.56, "[RuF5]2(g)": -0.072}, "left_on_each_nm2": {"F*": 12, "AlF3*": 4.3}, "doubt": "On a real face they may stay, or react in another way.", "one_of_its_routes": "RuF5(g) → RuF4(g) + F*", "steps": [{"step": "RuF5(g) → RuF5*", "rev-vdW-DF2": [-5.42, 0.0, 1.9, 3.3, 3.7], "r²SCAN+rVV10": [-5.55, 0.0, 0.1, 2.0, 3.2], "optB88-vdW": [-5.67, 0.0, 1.5, 3.7], "RPBE": [-3.82, 0.0, 3.8, 3.7, 3.7]}, {"step": "RuF5* → RuF4* + F*, with no saddle by assumption", "values": "as above"}, {"step": "RuF4* → RuF4(g)", "rev-vdW-DF2": [5.24, 5.24, -36.2, -26.7, -20.0], "r²SCAN+rVV10": [5.11, 5.11, -34.9, -25.5, -19.0], "optB88-vdW": [5.46, 5.46, -38.6, -28.6, -21.7], "RPBE": [3.62, 3.62, -19.0, -12.4, -7.9], "log10_prefactor": 19.4}]}, "by_thermodynamics": {"RuF5": {"reaction": "10/3 RuAl(s) + [RuF5]2(g) → 10/3 AlF3(s) + 16/3 Ru(s)", "electronic energy, and free energy at 200, 300 and 400 °C with each gas at 1 bar, in eV": {"rev-vdW-DF2": [-24.64, -23.06, -22.75, -22.44], "r²SCAN+rVV10": [-25.3, -23.71, -23.4, -23.09], "optB88-vdW": [-25.5, -23.91, -23.61, -23.3], "RPBE": [-20.86, -19.27, -18.97, -18.65]}}, "Al(C2H5)3": {"reaction": "2 RuAl(s) + Al(C2H5)3(g) → Ru2Al3(s) + 9/4 C(s) + 15/4 CH4(g)", "electronic energy, and free energy at 200, 300 and 400 °C with each gas at 1 bar, in eV": {"rev-vdW-DF2": [-3.03, -4.48, -4.75, -5.01], "r²SCAN+rVV10": [-3.25, -4.7, -4.97, -5.23], "optB88-vdW": [-2.88, -4.33, -4.6, -4.86], "RPBE": [-2.92, -4.37, -4.64, -4.9]}}}}, "simulated_growth": {"about": "Simulated every 25 °C. Growth is the metal's atoms a nm² in the last cycle, and counts from 0.15. That deposit may then still be changing, by tenfold or more. What one reactant deposits otherwise is named at about that share, and etching is a net loss of the metal. Such rates assume an endless supply of gas. Self-limited growth needn't be saturated, since the cycle may clear the residues that stop a reactant by itself. A window is where growth is self-limited, the metal's share of the deposit is within 9 at.% of the film's, the precursor doesn't go on depositing with its residues, and no foreign solid is named. One is named only if it's favoured at the end of every dose (in unlimited growth, of the precursor's), among the elements and the incomplete set of compounds, nearly all binary, that were calculated. The face also has to hold over one atom a nm² of each of its foreign elements, even if only in whole ligands, so a solid may be favoured within a window too. Of several, the one that gains most for each of its atoms is named, though another may be more stable. Where the cycles swing, and no solid passes that test in all of them, one that passes it in over half of them is named. Wherever growth passed those tests as self-limited, up to five cycles were also run with the precursor's dose 100 times as long, and likewise with that of any co-reactant with Al or Zn. The precursor's part of a deposit is its metal, and that co-reactant's is all the rest. Unless that part was then under 4.5 atoms a nm², or under 7.5 times the usual growth, whole runs followed with the dose 10 and 100 times as long, and one that swings gives its mean. A rise from one length to the next is steep if each usual dose's length adds over 0.15 atoms a nm², and over a quarter of the usual growth. Growth doesn't count as self-limited where that part passes 45 atoms a nm² (80 for the precursor on a metal, with a co-reactant of Si or B, or with one of Al or Zn where the precursor alone deposits under 0.15) with or after a steep rise, even if it then levels off. Where the hundredfold dose gave under 45, but over 13.5 and over 22.5 times the usual growth, a dose 1,000 times as long was run too, which counts only if its own rise is steep. All those runs start from the clean face, which a longer dose can poison sooner, so a rise can be missed. All four functionals put every checked deposition from a halide, a carbonyl or RuO4 too far uphill, by about half of its enthalpy's mean size, so a lack of growth, or etching, may be false even where they agree.", "doubt": "That rate is an upper bound, and the pressure can be several powers of ten off, so any etching, onset or end of growth there is unsure. A functional was run so long at one temperature at most, so growth may start late at others too. Such swings need the model's uniform layer, and may not be real.", "rev-vdW-DF2": {"outcomes": {"50 °C": "no growth of RuAl", "75 to 225 °C": "no growth of RuAl, with solid AlF3 favoured", "250 to 300 °C": "no growth of RuAl, with solid AlF3 favoured; the co-reactant by itself, from the clean face, goes on depositing its own metal", "325 °C": "growth, off the film's composition, with solid C favoured; the co-reactant by itself, from the clean face, goes on depositing its own metal", "350 °C": "no growth of RuAl, with solid C favoured; the co-reactant by itself, from the clean face, goes on depositing its own metal", "375 °C": "growth, off the film's composition, with solid C favoured; the co-reactant by itself, from the clean face, goes on depositing its own metal", "400 to 650 °C": "the cycles deposit an excess of the co-reactant's metal, off the film's composition, with solid C favoured; a dose converts or removes nearly all of the main solid within reach, so the amounts may depend on that assumed depth; the co-reactant by itself, from the clean face, goes on depositing its own metal"}, "°C": [100, 150, 250, 350], "Ru in a cycle": [0, 0, 0, 0, 0, 0.1, 1.3], "Al in a cycle": [0, 0, 0, -0.03, 0, 0, 32], "Ru from the precursor alone": [0, 0, 0, 0, 0, 0, 0], "atoms from Al(C2H5)3 alone, in one dose after a long exposure of the clean face": [0.0086, 0, 0.026, 0.31, 3.0, 20, 96], "where_the_film_loses_almost_only_Al,_which_can't_last": "250 °C", "where_the_layer_swings_from_cycle_to_cycle_so_that_the_last_ones'_mean_is_given": "350 to 400 °C", "at_300_°C_where_the_cycles_give_no_growth": {"left_on_each_nm2": {"F*": 12, "AlF3*": 4.8}, "Ru in a cycle, as the mean of the last 20 of 200 more": 0.17}}, "r²SCAN+rVV10": {"outcomes": {"50 to 75 °C": "no growth of RuAl", "100 to 250 °C": "no growth of RuAl, with solid AlF3 favoured", "275 to 425 °C": "no growth of RuAl, with solid AlF3 favoured; the co-reactant by itself, from the clean face, goes on depositing its own metal", "450 °C": "no growth of RuAl, with solid C favoured; the co-reactant by itself, from the clean face, goes on depositing its own metal", "475 °C": "growth, off the film's composition, with solid C favoured; the co-reactant by itself, from the clean face, goes on depositing its own metal", "500 to 525 °C": "growth, off the film's composition, with solid C favoured; a dose converts or removes nearly all of the main solid within reach, so the amounts may depend on that assumed depth; the co-reactant by itself, from the clean face, goes on depositing its own metal", "550 to 650 °C": "the cycles deposit an excess of the co-reactant's metal, off the film's composition, with solid C favoured; a dose converts or removes nearly all of the main solid within reach, so the amounts may depend on that assumed depth; the co-reactant by itself, from the clean face, goes on depositing its own metal"}, "°C": [100, 150, 250, 350], "Ru in a cycle": [0, 0, 0, 0, 0, 0, 0], "Al in a cycle": [0, 0, 0, 0, 0, 0, -0.028], "Ru from the precursor alone": [0, 0, 0, 0, 0, 0, 0], "atoms from Al(C2H5)3 alone, in one dose after a long exposure of the clean face": [0, 0, 0.023, 0.091, 0.91, 6.1, 31], "still_changing_in_the_last_cycle": "450 °C", "where_the_film_loses_almost_only_Al,_which_can't_last": "400 °C", "where_the_layer_swings_from_cycle_to_cycle_so_that_the_last_ones'_mean_is_given": "500 and 600 °C", "at_400_°C_where_the_cycles_give_no_growth": {"left_on_each_nm2": {"F*": 12, "AlF3*": 4.9}}}, "optB88-vdW": {"outcomes": {"50 °C": "no growth of RuAl", "75 to 200 °C": "no growth of RuAl, with solid AlF3 favoured", "225 to 350 °C": "no growth of RuAl, with solid AlF3 favoured; the co-reactant by itself, from the clean face, goes on depositing its own metal", "375 to 425 °C": "growth, off the film's composition, with solid C favoured; the co-reactant by itself, from the clean face, goes on depositing its own metal", "450 to 650 °C": "the cycles deposit an excess of the co-reactant's metal, off the film's composition, with solid C favoured; a dose converts or removes nearly all of the main solid within reach, so the amounts may depend on that assumed depth; the co-reactant by itself, from the clean face, goes on depositing its own metal"}, "°C": [100, 150, 250, 350], "Ru in a cycle": [0, 0, 0, 0, 0, 0, 0.25], "Al in a cycle": [0, 0, 0, -0.048, 0, 0, 0], "Ru from the precursor alone": [0, 0, 0, 0, 0, 0, 0], "atoms from Al(C2H5)3 alone, in one dose after a long exposure of the clean face": [0, 0.0065, 0.045, 0.51, 4.2, 23, 96], "where_the_film_loses_almost_only_Al,_which_can't_last": "250 °C", "where_the_layer_swings_from_cycle_to_cycle_so_that_the_last_ones'_mean_is_given": "400 to 425 °C", "at_350_°C_where_the_cycles_give_no_growth": {"left_on_each_nm2": {"F*": 12, "AlF3*": 4.8}, "Ru in a cycle, as the mean of the last 20 of 200 more": 0.22}}, "RPBE": {"outcomes": {"50 to 125 °C": "no growth of RuAl, with solid AlF3 favoured", "150 °C": "self-limited growth, off the film's composition, with solid AlF3 favoured", "175 to 200 °C": "self-limited growth, off the film's composition, with solid C favoured", "225 to 325 °C": "self-limited growth, with solid C favoured; a dose converts or removes nearly all of the main solid within reach, so the amounts may depend on that assumed depth", "350 to 550 °C": "self-limited growth, off the film's composition, with solid C favoured; a dose converts or removes nearly all of the main solid within reach, so the amounts may depend on that assumed depth", "575 °C": "growth, off the film's composition, with solid C favoured; a dose converts or removes nearly all of the main solid within reach, so the amounts may depend on that assumed depth; the deposit rises steeply with a longer dose of Al(C2H5)3, to several layers", "600 to 650 °C": "growth, off the film's composition, with solid C favoured; a dose converts or removes nearly all of the main solid within reach, so the amounts may depend on that assumed depth; the co-reactant by itself, from the clean face, goes on depositing its own metal"}, "°C": [100, 150, 250, 350], "Ru in a cycle": [0, 0.42, 4.1, 8.4, 8.5, 11, 13], "Al in a cycle": [0, 0, 0.98, 8.9, 8.9, 17, 26], "Ru from the precursor alone": [0, 0, 0, 0, 0, 0, 0], "atoms from Al(C2H5)3 alone, in one dose after a long exposure of the clean face": [0, 0, 0, 0, 0.0091, 0.021, 0.063], "where_the_film_loses_almost_only_Al,_which_can't_last": "125 °C", "where_the_layer_swings_from_cycle_to_cycle_so_that_the_last_ones'_mean_is_given": "175 °C", "at_125_°C_where_the_cycles_give_no_growth": {"left_on_each_nm2": {"F*": 12, "AlF3*": 4.8}}}, "rev-vdW-DF2, if every adsorbate crowds every other": {"50 to 350 °C": "no growth of RuAl, with solid AlF3 favoured", "375 to 425 °C": "no growth of RuAl, with solid C favoured", "450 °C": "no growth of RuAl, with solid AlF3 favoured", "475 to 650 °C": "no growth of RuAl"}, "rev-vdW-DF2, if a metal atom can join or leave the film with one halogen, as at a kink": {"50 °C": "no growth of RuAl", "75 to 225 °C": "no growth of RuAl, with solid AlF3 favoured", "250 to 300 °C": "no growth of RuAl, with solid AlF3 favoured; the co-reactant by itself, from the clean face, goes on depositing its own metal", "325 °C": "growth, off the film's composition, with solid C favoured; the co-reactant by itself, from the clean face, goes on depositing its own metal", "350 °C": "no growth of RuAl, with solid C favoured; the co-reactant by itself, from the clean face, goes on depositing its own metal", "375 °C": "growth, off the film's composition, with solid C favoured; the co-reactant by itself, from the clean face, goes on depositing its own metal", "400 to 650 °C": "the cycles deposit an excess of the co-reactant's metal, off the film's composition, with solid C favoured; a dose converts or removes nearly all of the main solid within reach, so the amounts may depend on that assumed depth; the co-reactant by itself, from the clean face, goes on depositing its own metal"}}, "one_simulated_cycle": {"about": "Cycle 100 of rev-vdW-DF2's simulation at 325 °C, on each nm². Only the largest amounts are given.", "doses": [{"dose": "RuF5", "gases_given_off_less_taken_up": {"RuF4(g)": 1.1, "RuF5(g)": -0.77, "[RuF5]2(g)": -0.26}, "left_after_its_purge": {"F*": 8.1, "AlF3*": 4.8, "C2*": 2.6}, "change_in_solids": {"Ru(s)": 0.22}}, {"dose": "Al(C2H5)3", "gases_given_off_less_taken_up": {"Al(C2H5)3(g)": -1.1, "Al(C2H5)2F(g)": 1.1, "C2H4(g)": 1.1, "HF(g)": 1.0, "H2(g)": 0.18, "C2H2(g)": 0.11, "Al(C2H5)F2(g)": 0.019}, "left_after_its_purge": {"F*": 6.0, "AlF3*": 4.8, "C2*": 2.5, "C*": 0.14}, "change_in_solids": {}}]}, "simulated_window_up_to_400_°C": {"rev-vdW-DF2": "none", "r²SCAN+rVV10": "none", "optB88-vdW": "none", "RPBE": "none", "agreement": "No functional has one.", "rev-vdW-DF2, if every adsorbate crowds every other": "none", "rev-vdW-DF2, if a metal atom can join or leave the film with one halogen, as at a kink": "none", "self-limited growth, without the window's other conditions": {"rev-vdW-DF2": "none", "r²SCAN+rVV10": "none", "optB88-vdW": "none", "RPBE": "150 to 400 °C"}}}